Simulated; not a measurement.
{"formula": "HfFe4Sn", "space_group": "F-43m", "property": "magnetic moments under pressure", "method": {"name": "r²SCAN, from cells of slightly less and more volume with the shape and atoms relaxed, at 0 K", "program": "dft", "known_error": "In our tests of r²SCAN on three strongly magnetic metals, the net moment's fall with pressure was within 12% of the measured one in two of them, but three times too small in YFe₂, and in 29 crystals whose d ln m/d ln V was 1 or more, another meta-GGA found no magnetic order in half, and typically differed by a factor of two in the rest."}, "notes": ["The values leave out spin–orbit coupling.", "The remaining notes are on the crystal's structure and ground state.", "r²SCAN puts the magnetic metals Cr, Fe and Co too low in energy beside many of their compounds, so one that has been made can seem unstable, most of all where that element is among its competing phases. r²SCAN puts grey tin, the reference for Sn, about 0.1 eV per atom too far below white tin, the metal (against the real difference in Mehl et al., arXiv:2010.07168). So a metal's formation energy can be about 0.1 eV too high for each Sn atom, as our fit to measured intermetallics also finds, with a wide scatter. That changes its energy above the hull only where elemental Sn is a competing phase.", "r²SCAN can give a metal moments that are too large, or that the real one lacks, and can choose the wrong order."], "values": {"log_moment_slope_with_log_volume": 1.39, "hydrostatic_bulk_modulus_GPa": 83.0}, "structure": {"cell": {"a": 7.066}, "sites": [["Hf", "4a", 0, 0, 0], ["Fe", "16e", 0.6266, 0.6266, 0.6266], ["Sn", "4c", 0.25, 0.25, 0.25]], "relaxed_in": "r²SCAN", "starting_structure": "a calculated one from the Open Quantum Materials Database"}, "ground_state": {"method": "r²SCAN", "program": "dft", "energy_above_hull_meV_per_atom": 14, "magnetic_order": "ferrimagnetic"}, "notes_on_the_results": {"notes": ["With 2% less and more volume (steps of 0.02 in ln V), and the shape and atoms relaxed, in the same magnetic order, the pressure changes by +1.20 and −2.12 GPa, which is a bulk modulus of 83.0 GPa.", "The integral of the spin density's size, which is 2.06 μB per atom, changes by −3.48% when squeezed and by +2.10% when stretched, so d ln m/d ln V is 1.39. The net moment changes by −0.649 and +0.323 μB per formula unit."]}, "run_times": {"this_property": ["r²SCAN relaxation in a fixed cell, 3 runs (6 atoms, 1,024 k-points, spin-polarised): from 7 s (1 step) to 17 s (3 steps) on 16 vCPUs (Intel Xeon), summing to 38 s."]}}